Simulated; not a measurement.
{"formula": "TiMnAl2", "space_group": "P4/mmm", "property": "relaxed structure and formation energy", "method": {"name": "r²SCAN", "program": "dft", "known_error": "On magnetic metals in our tests, it missed measured formation enthalpies by 0.08 eV per atom and volumes by 2% on average. Its competing phases and elements may have used any of our builds. Put on one zero, their energies agreed within 0.13 meV per atom in nine of ten, but about one magnetic run in fifty ended in another state."}, "notes": ["A learned potential took the relaxation's first steps, and DFT finished it. No distortion of lower symmetry was looked for, except any that an order of spins or orbitals brings, so the crystal may be unstable against one.", "The hull is built from a list of measured and predicted phases of these elements, in the same method. Most of those were relaxed by a learned potential and then loosely by DFT, which in a few left the potential's cell as it was.", "In our tests the cohesive energies of 22 transition metals missed by 0.4 eV per atom on average, and a compound carries its elements' errors in proportion.", "The states at the Fermi level are averaged over about 0.1 eV.", "The formation energy is relative to ω-Ti (lower in r²SCAN than its usual form), antiferromagnetic δ-Mn (lower in r²SCAN than its usual form) and fcc Al.", "Our list of phases has no other structure of this formula, so none was compared.", "r²SCAN can give a metal moments that are too large, or that the real one lacks, and can choose the wrong order."], "structure": {"cell": {"a": 3.928, "c": 3.939}, "sites": [["Ti", "1a", 0, 0, 0], ["Mn", "1c", 0.5, 0.5, 0], ["Al", "2e", 0, 0.5, 0.5]], "relaxed_in": "r²SCAN", "before_relaxation": {"source": "a calculated one from the Alexandria database", "space_group": "P4/mmm", "cell": {"a": 3.889, "c": 3.937}, "sites": [["Ti", "1a", 0, 0, 0], ["Mn", "1c", 0.5, 0.5, 0], ["Al", "2e", 0, 0.5, 0.5]]}}, "values": {"formation_energy_eV_per_atom": -0.389, "energy_above_hull_meV_per_atom": 8, "cohesive_energy_eV_per_atom": 4.16, "band_gap_eV": 0.0, "states_at_fermi_level_per_eV_per_atom": 0.58, "unenhanced_sommerfeld_coefficient_mJ_per_K2_per_mol_of_atoms": 1.37, "density_g_per_cm3": 4.28, "volume_Å3_per_atom": 15.19, "magnetic_order": "ferromagnetic", "kind_of_order_is_decided_in_this_method": true, "net_moment_μB_per_formula_unit": 2.91, "dimensions_of_bonding": 3, "is_polar": false, "nearest_neighbours_Å": {"Al–Al": 2.78, "Ti–Mn": 2.78}, "neighbours": {"Ti": "4 Mn at 2.78 Å and 8 Al at 2.78 Å [cuboctahedron]", "Mn": "4 Ti at 2.78 Å and 8 Al at 2.78 Å [cuboctahedron]", "Al": "4 Al at 2.78 Å, 4 Ti at 2.78 Å and 4 Mn at 2.78 Å [cuboctahedron]"}, "shortest_distances_of_other_pairs_Å": {"Ti–Ti": 3.93, "Mn–Mn": 3.93}, "lowest_mixture_of_other_formulas": [{"formula": "TiAl2", "space_group": "I4_1/amd", "share_of_atoms": 0.5, "formation_energy_eV_per_atom": -0.471, "structure_is_from": "the Materials Project"}, {"formula": "Ti3Mn8Al5", "space_group": "I4/mmm", "share_of_atoms": 0.444, "formation_energy_eV_per_atom": -0.321, "structure_is_from": "our own calculations"}, {"formula": "MnAl", "space_group": "P4/mmm", "share_of_atoms": 0.056, "formation_energy_eV_per_atom": -0.324, "structure_is_from": "the Materials Project"}], "energy_above_that_mixture_meV_per_atom": 8}, "run_times": {"relaxation_and_ground_state": ["The learned potential PET-OMat, first guess at the structure, which DFT may not use (4 atoms): 7 s on 4 vCPUs (AMD EPYC).", "r²SCAN single point, 2 runs (4 atoms, spin-polarised): 9 s (150 k-points) and 15 s (500 k-points, light settings) on 4 vCPUs (Intel Xeon).", "r²SCAN relaxation (4 atoms, 600 k-points, spin-polarised, 6 steps): 18 s on 4 vCPUs (Intel Xeon).", "r²SCAN relaxation, 4 runs (spin-polarised): from 7 s (4 atoms, 3,528 k-points, 4 steps) to 17 s (8 atoms, 300 k-points, 5 steps) on 16 vCPUs, summing to 40 s.", "r²SCAN single point, 10 runs (spin-polarised): from 5 s (4 atoms, 500 k-points, light settings) to 19 s (8 atoms, 64 k-points) on 4 vCPUs (Intel Xeon), summing to 1.8 min.", "r²SCAN single point, 2 runs (spin-polarised): 12 s (8 atoms, 800 k-points) and 13 s (16 atoms, 160 k-points, light settings) on 16 vCPUs (Intel Xeon).", "r²SCAN single point with band energies (4 atoms, 3,528 k-points, bands at 307 k-points, spin-polarised): 5 s on 16 vCPUs (AMD EPYC).", "Together these used 29 vCPU-minutes."]}}